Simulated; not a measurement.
{"formula": "YbFe4Al8", "space_group": "I4/mmm", "property": "a calculation that gave no result", "of": {"calculation": "the Boltzmann equation for a magnet"}, "method": {"name": "An attempt at harmonic phonons and their coupling to each spin's electrons by linear response in PBEsol, without spin–orbit coupling, and then at the Boltzmann equation", "program": "dft"}, "notes": ["The remaining notes are on the crystal's structure and ground state.", "r²SCAN binds trivalent Yb too weakly, by about 0.6 eV for each Yb atom beyond its usual error, and divalent YbCl₂ by 0.4, in our tests against measurement. It also puts Yb's filled 4f levels too high, which narrows the gap of a compound of divalent Yb or closes it.", "r²SCAN can give a metal moments that are too large, or that the real one lacks, and can choose the wrong order."], "structure": {"cell": {"a": 8.706, "c": 4.998}, "sites": [["Yb", "2a", 0, 0, 0], ["Fe", "8f", 0.25, 0.25, 0.25], ["Al", "8i", 0.3394, 0, 0], ["Al", "8j", 0.277, 0.5, 0]], "relaxed_in": "r²SCAN", "starting_structure": "a calculated one from the Materials Project"}, "ground_state": {"method": "r²SCAN", "program": "dft", "energy_above_hull_meV_per_atom": 0, "magnetic_order": "ferromagnetic"}, "notes_on_the_results": {"notes": ["No value is given. Its electrons' response to the phonons didn't converge. For the linear response, the crystal was first relaxed again in PBEsol, where its volume is 2.9% smaller. The moments within its atoms' spheres are 33% below the ground state's, and its net moment is 5.23 μB per formula unit, against the ground state's 7.54. PBEsol treats the f electrons of Yb as ordinary band electrons, which is wrong where they are nearly localised.", "The remaining notes are on the crystal's structure and ground state.", "Spin–orbit coupling takes the ground state's density of states at the Fermi level from 0.54 to 0.68 per eV per atom."]}, "run_times": {"this_calculation": ["PBEsol single point, 2 runs (13 atoms, spin-polarised): 9 s (45 k-points) and 32 s (500 k-points) on 4 vCPUs (Intel Xeon).", "PBEsol relaxation (13 atoms, 180 k-points, spin-polarised, 6 steps): 24 s on 16 vCPUs (AMD EPYC).", "PBEsol DFPT electron–phonon coupling with its ground state and Boltzmann resistivity, with its SCF unconverged (13 atoms, 6×6×6 k-mesh, 3×3×3 q-mesh, spin-polarised): 2.0 h on 60 vCPUs (Intel Xeon).", "Together these used 120 vCPU-hours."]}}